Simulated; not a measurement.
{"formula": "NbRuAs", "space_group": "Pnma", "property": "Bader charges", "method": {"name": "r²SCAN, with Bader's analysis of the density", "program": "our DFT code", "known_error": "In our tests on over 100 crystals, our DFT code's and VASP's mean charges of an element differed by 0.01 e in the median, and by about 0.3 e at most, in perchlorates, where our DFT code's match a calculation with all the electrons."}, "notes": ["A Bader charge is not an oxidation state: in a salt it's usually smaller, and in an alloy it also counts how the atoms share the space.", "Our own script averages the atoms' charges, and gives any maximum of the density on a bond between two like atoms of a non-metal or metalloid to those atoms.", "Electrons between the atoms, as in an electride, count as an atom's unless the density has a maximum there."], "structure": {"cell": {"a": 6.468, "b": 3.867, "c": 7.345}, "sites": [["Nb", "4c", 0.0245, 0.25, 0.1763], ["Ru", "4c", 0.1434, 0.25, 0.5616], ["As", "4c", 0.2647, 0.25, 0.8765]], "relaxed_in": "r²SCAN", "starting_structure": "a calculated one from the Open Quantum Materials Database"}, "values": {"mean_charges_e": {"Nb": 1.23, "Ru": -0.5, "As": -0.73}, "mean_basin_volumes_Å3": {"Nb": 14.1, "Ru": 16.0, "As": 15.8}}, "ground_state": {"method": "r²SCAN", "program": "our DFT code", "energy_above_hull_meV_per_atom": 45, "magnetic_order": "none"}, "notes_on_the_results": {"notes": ["The remaining notes are on the crystal's structure and ground state.", "The crystal lies 45 meV per atom above another structure of this formula, one built by analogy with a form of NbRuSb, in space group F-43m."]}, "run_times": {"this_property": ["Our DFT code, r²SCAN single point with Bader charges (12 atoms, 480 k-points): 52 s on 4 vCPUs (AMD EPYC)."]}}